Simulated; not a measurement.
{"formula": "FeCoSi2", "space_group": "P2_1", "property": "Bader charges", "method": {"name": "r²SCAN, with Bader's analysis of the density", "program": "our DFT code", "known_error": "In our tests on over 100 crystals, our DFT code's and VASP's mean charges of an element differed by 0.01 e in the median, and by about 0.3 e at most, in perchlorates, where our DFT code's match a calculation with all the electrons."}, "notes": ["A Bader charge is not an oxidation state: in a salt it's usually smaller, and in an alloy it also counts how the atoms share the space.", "Our own script averages the atoms' charges, and gives any maximum of the density on a bond between two like atoms of a non-metal or metalloid to those atoms.", "Electrons between the atoms, as in an electride, count as an atom's unless the density has a maximum there.", "The remaining notes are on the crystal's structure and ground state.", "r²SCAN can give a metal moments that are too large, or that the real one lacks, and can choose the wrong order."], "values": {"mean_charges_e": {"Fe": -0.32, "Co": -0.47, "Si": 0.4}, "mean_basin_volumes_Å3": {"Fe": 10.8, "Co": 11.0, "Si": 10.5}}, "structure": {"cell": {"a": 4.407, "b": 4.405, "c": 4.409, "beta": 90.22}, "sites": [["Fe", "2a", 0.1415, 0, 0.3872], ["Co", "2a", 0.3626, 0.2793, 0.8924], ["Si", "2a", 0.1563, 0.7995, 0.9045], ["Si", "2a", 0.3416, 0.4836, 0.4113]], "relaxed_in": "r²SCAN", "starting_structure": "a calculated one from the Materials Project"}, "ground_state": {"method": "r²SCAN", "program": "our DFT code", "energy_above_hull_meV_per_atom": 0, "magnetic_order": "ferromagnetic"}, "run_times": {"this_property": ["Our DFT code, r²SCAN single point with Bader charges (8 atoms, 1,008 k-points, spin-polarised): 49 s on 16 vCPUs (AMD EPYC)."]}}